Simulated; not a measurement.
{"formula": "CaCo4Sn6", "space_group": "I-42m", "property": "orbital make-up of the electronic states", "method": {"name": "r²SCAN, with Löwdin's projections of the states", "program": "our DFT code", "known_error": "In our tests on 61 crystals, our DFT code and VASP agreed within 0.05 eV on a centre and 1 point on a share nine times in ten, but another choice of orbitals often changes a share by 10 to 60% of itself, and typically moves a centre by 0.1 eV, or by 0.3 for an early metal's d and 0.7 for a metal's p."}, "notes": ["Our DFT code projects the states on free atoms' orbitals, made orthogonal by Löwdin's method, and our own script averages over energy, so counts and shares are approximate.", "A shell's centre is the mean energy of the middle 80% of its filled states, over all its element's atoms, and its marks are the means around their 10% and 90% points. Its count includes its share of the bonds, so a formally empty shell has one too.", "Energies are from the Fermi level, and states are counted down to −12 eV, or −17 for Sn 5s and Sn 5p. A shell may have gaps between its marks, so its centre is a mean and needn't be a level. Weight in a distant band can pull a mark far out, and the centre too.", "Densities of states are of both spins, and are converged to about 5%, except beside narrow peaks and in dips. Those at the Fermi level are averaged over about 0.1 eV, so beside a steep edge they take in its tail.", "The rest of the states lies in shells that aren't named, such as most elements' outer s, or in no orbital, as between the atoms. Most metals' empty p shells aren't projected on, so their neighbours' counts and shares take in part of that weight.", "The empty d shell of Ca is projected on for the shares, and not for the counts.", "The d shell of Ca is wide enough to take in part of the neighbours' states, so its weight at the Fermi level can be too high.", "These states are calculated without spin–orbit coupling, which would split Sn 5p.", "The remaining notes are on the crystal's structure and ground state.", "r²SCAN puts the magnetic metals Cr, Fe and Co too low in energy beside many of their compounds, so one that has been made can seem unstable, most of all where that element is among its competing phases. r²SCAN puts grey tin, the reference for Sn, about 0.1 eV per atom too far below white tin, the metal (against the real difference in Mehl et al., arXiv:2010.07168). So a metal's formation energy can be about 0.1 eV too high for each Sn atom, as our fit to measured intermetallics also finds, with a wide scatter. That changes its energy above the hull only where elemental Sn is a competing phase."], "values": {"filled_shells": {"Co 3d": {"electrons_per_atom": 8.1, "centre_eV": -1.77, "lower_mark_eV": -3.4, "upper_mark_eV": -0.9}, "Sn 5s": {"electrons_per_atom": 1.5, "centre_eV": -7.85, "lower_mark_eV": -10.5, "upper_mark_eV": -3.6}, "Sn 5p": {"electrons_per_atom": 2.8, "centre_eV": -3.66, "lower_mark_eV": -8.0, "upper_mark_eV": -1.3}}, "states_at_the_fermi_level_per_eV_per_atom": 0.42, "mean_states_per_eV_per_atom_in_ranges_from_the_fermi_level": {"−1.5 to 0 eV": 1.01, "−0.3 to 0 eV": 0.37, "0 to 0.3 eV": 0.52, "0 to 1.5 eV": 0.53}, "shares_at_the_fermi_level_percent": {"Co 3d": 68, "Sn 5p": 23, "Sn 5s": 3, "Ca 3d": 3, "the rest": 3}, "states_at_the_fermi_level_per_eV_per_atom_of_its_element": {"Ca 3d": 0.13, "Co 3d": 0.78, "Sn 5s": 0.023, "Sn 5p": 0.18}}, "structure": {"cell": {"a": 6.678, "c": 9.294}, "sites": [["Ca", "2a", 0, 0, 0], ["Co", "8i", 0.1698, 0.1698, 0.4231], ["Sn", "4c", 0, 0.5, 0], ["Sn", "8i", 0.1754, 0.1754, 0.7056]], "relaxed_in": "r²SCAN", "starting_structure": "a calculated one from the Open Quantum Materials Database"}, "ground_state": {"method": "r²SCAN", "program": "our DFT code", "energy_above_hull_meV_per_atom": 42, "magnetic_order": "none"}, "notes_on_the_results": {"notes": ["Within 1.5 eV of the Fermi level the density of states, per eV and atom and averaged over about 0.1 eV, is highest (2.50) at −1.15 eV. It stays above half of that from −2.23 to −0.98 eV, which reaches beyond those 1.5 eV. Within 1.5 eV of the Fermi level it is lowest (0.050) at −0.60 eV."]}, "run_times": {"this_property": ["Our DFT code, r²SCAN single point with density of states, 2 runs (11 atoms, 8×8×8 k-mesh, 14×14×14 k-mesh for the density of states): 50 to 67 s each on 16 vCPUs (AMD EPYC).", "Of these, the runs added for the analysis of the shells (methods run: r²SCAN) used 18 vCPU-minutes.", "Of these, the runs added for the analysis of the Fermi level (methods run: r²SCAN) used 13 vCPU-minutes.", "A calculation may also rest on runs that weren't added for it."]}}